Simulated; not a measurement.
{"formula": "Ba10Al3Ge7", "space_group": "P6_3/mcm", "property": "surface energy and work function", "of": {"face": "(1 0 -1 1)", "termination": "Ba, with AlGe at 0.52 Å and Ba at 1.39 Å beneath it as cut"}, "method": {"name": "r²SCAN on a slab", "program": "dft", "known_error": "In our r²SCAN tests on four faces of Fe and Ni, work functions were 0.25 to 1.0 eV too low, and Fe's mean surface energy matched measurement; other magnets' are untested."}, "notes": ["The slab was started in the crystal's magnetic order, and no other was tried at the face.", "The surface stress is rough: in our test on one face of a metal, it went from 0.8 to 1.9 N/m with the mesh and the thickness.", "The cut isn't flat, but goes round some atoms.", "The cut breaks 14.2 Ba–Ge (3.40 to 3.85 Å), 12.0 Ba–Ba (4.05 to 4.44 Å), 4.4 Ba–Al (3.59 to 3.62 Å) and 1.1 Al–Ge (2.50 Å) bonds per nm², for the two new faces together.", "The slab is bare and stoichiometric. A learned potential (PET-OMat) chose its cut and starting positions, from which r²SCAN relaxed it. A reconstruction may have been missed, and no other thickness was tried."], "caution": "The crystal's structure or ground state is in some doubt; see the notes after the results.", "values": {"surface_energy_J_per_m2": 0.68, "work_function_eV": 2.66, "tensile_surface_stress_averaged_over_directions_N_per_m": 0.2, "outer_atoms_move_out_from_slab_middle_A": {"Ba": -0.22}}, "structure": {"cell": {"a": 9.805, "c": 16.578}, "sites": [["Ba", "4c", "1/3", "2/3", 0.25], ["Ba", "4d", "1/3", "2/3", 0], ["Ba", "12k", 0.259, 0, 0.1005], ["Al", "6g", 0.7309, 0, 0.25], ["Ge", "2a", 0, 0, 0.25], ["Ge", "12k", 0.3924, 0, 0.6182]], "relaxed_in": "r²SCAN", "starting_structure": "a measured one from the Crystallography Open Database", "slab": {"atoms": 80, "thickness_A": 15.1, "surface_cell": {"a": 9.8, "b": 19.26, "gamma": 75.3}}}, "ground_state": {"method": "r²SCAN", "program": "dft", "energy_above_hull_meV_per_atom": 0, "magnetic_order": "ferromagnetic", "kind_of_order_is_decided_in_this_method": false}, "notes_on_the_results": {"notes": ["Another cut of this face gives 0.64 J/m².", "The remaining notes are on the crystal's structure and ground state.", "The magnetic order is undecided, since a rougher run with opposed spins, which are slight within the atomic spheres, ended near or below parallel spins and wasn't followed up. DFT often gives a metal weak moments that the real one lacks, so this one's may not be real."]}, "run_times": {"this_property": ["The learned potential PET-OMat, first guess at the structure, which DFT may not use (40 atoms): 9 s on 4 vCPUs (AMD EPYC).", "The learned potential PET-OMat, screening and relaxations of candidate slabs, 4 runs: from 51 s (at most 96 atoms, 1 face) to 7.1 min (at most 135 atoms, 6 faces) on 16 vCPUs (AMD EPYC), summing to 12 min.", "r²SCAN relaxation in a fixed cell, 4 runs (spin-polarised, cell with vacuum): from 3.2 min (40 atoms, 16 k-points, 6 steps) to 23 min (80 atoms, 8 k-points, 8 steps) on 16 vCPUs (Intel Xeon), summing to 48 min.", "r²SCAN single point, 7 runs (spin-polarised): from 88 s (40 atoms, 36 k-points, cell with vacuum) to 7.9 min (40 atoms, 162 k-points) on 16 vCPUs, summing to 32 min.", "Together these used 25 vCPU-hours.", "These runs were for 4 cuts of its faces together."]}}